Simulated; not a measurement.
{"material": "AlN with Zn on 16.7% of the cation sites and Zr on 16.7% of the cation sites, as a (0001) film at -1% biaxial strain", "series": ["AlN with 8 X on cation sites and 8 Zr on cation sites, in a cell of 48 formula units, as a film at -1% strain: the element X changes", "AlN with 8 Zn on cation sites and 8 X on cation sites, in a cell of 48 formula units, as a film at -1% strain: the element X changes", "AlN with n Zn on cation sites and n Zr on cation sites, in a cell of 48 formula units, as a film at -1% strain: the number n changes", "AlN with 8 Zn on cation sites and 8 Zr on cation sites, in a cell of 48 formula units, as a film: the strain changes"], "method": "Plane-wave PAW DFT in our DFT code, with static nuclei, in a neutral periodic cell of 48 formula units, Al32Zn8Zr8N48. Structures were searched with the learned potential PET-MAD, which also proposed the steps, and relaxed on r²SCAN+rVV10's forces at the k-point (¼, ¼, ¼). Values in r²SCAN, PBEsol and LDA are each relaxed again in that functional, on its own lattice, and HSE06's are single points on the r²SCAN+rVV10 structures. Energies, gaps and charges are taken on four k-points that include Γ, after a search for lower electronic states, which also tries spin in the main method, and in the others if the gap is narrow. A gap is between the last filled and the first empty level there, a defect's included. The smooth cutoff is centred at 570 eV, or 510 eV in HSE06. The film is a bulk cell with no surfaces, whose plane is held at this strain from the same composition's stress-free wurtzite phase (positive is tensile). Its height is free. The cations are in one fixed quasi-random arrangement. Coordinations are Hoppe's effective ones, with their weighted bond lengths. The dopants' and vacancies' sites aren't searched again in the reversed state, so it can differ in energy. Uniform reversal is a climbing elastic band on which the columns of atoms along c are held in step. The atoms are otherwise free. A barrier is its top over the starting state. That top wasn't tested for a second unstable direction, so a lower way may lie beside it. The polarisation is half the charge that a reversal moves along c, by Berry phases. Those phases, and the images' and the reversed state's energies, are at (¼, ¼, ¼). The steepest slope is the field along c at which the band's own path would run downhill throughout. Nothing is relaxed in a field, so it only estimates the intrinsic coercive field. Real films switch by nuclei and moving walls, at lower fields. The free path holds no atoms, and its barrier depends on the cell's size. It was searched with PET-MAD, on which its way between the saddles rests. The other methods have only the saddle that is highest in the main one.", "known_errors": ["The checks against measurements give mean differences, for r²SCAN+rVV10 unless another method is named. Our marks were set beforehand. A value's is in brackets, and changes between compositions or stresses have to be within 50% of their size, with 80% going the right way.", "The polarisation, against the remanent one of AlScN, AlBN, AlYN, AlGdN, GaScN and ZnMgO films: 7% off on 15 values (mark 10%); the changes are 37% off; 6 of 6 go the right way. This met our marks.", "The steepest slope of a uniform reversal's energy against its polarisation, in stress-free cells, against alloy films' coercive fields: 4.0 times as large on 9 values (mark 50%). This missed our marks. In clamped AlScN it's 6 times. Films switch by nuclei and moving walls.", "That slope's relative changes, against those of coercive fields: the changes are 39% off; 12 of 14 go the right way. This met our marks.", "Barriers have no measured values. Other dopants weren't checked, nor the effects of vacancies.", "VASP's r²SCAN+rVV10 differs by 1% on 6 barriers (of 228 meV per formula unit on average).", "In undoped crystals, on 24 barriers (of 409 meV per formula unit on average), the differences from the RPA are 3% for r²SCAN+rVV10, 4% for r²SCAN, 8% for PBEsol, 4% for LDA and 2% for HSE06.", "The free path is searched twice, the second time harder, and the lower sound one is kept. ", "Our DFT code warns that the Berry phases' mesh is coarse, but 2×2×4 k-points changed 7 polarisations by 0.2% at most.", "Another quasi-random arrangement of the dopants changed 12 uniform barriers by 4% on average, and 19 meV per formula unit at most."], "starting_state": {"r²SCAN+rVV10": {"a_A": 3.188, "c_A": 5.106, "c_over_a": 1.602, "mean_u": 0.3833, "least_and_most_buckling_of_a_column_A": [0.37, 0.7], "volume_per_cation_site_A3": 22.48, "by_element": {"Al": {"coordination": 3.9, "bond_A": 1.891, "bader_charge_e": 2.5}, "Zn": {"coordination": 3.9, "bond_A": 2.028, "bader_charge_e": 1.08}, "Zr": {"coordination": 4.0, "bond_A": 2.056, "bader_charge_e": 2.29}, "N": {"coordination": 3.8, "bond_A": 1.93, "bader_charge_e": -2.23}}, "mean_stress_in_the_plane_GPa": -3.5}, "gap_eV": {"r²SCAN+rVV10": 2.14, "HSE06": 2.94}}, "uniform_reversal": {"by the layered hexagonal structure": {"motion": "Each buckled layer flattens, and buckles the other way.", "barrier_meV_per_formula_unit": {"r²SCAN+rVV10": 377.0, "r²SCAN": 379.6, "PBEsol": 340.2, "LDA": 349.4, "HSE06": 374.0}, "polarisation_uC_per_cm2": {"r²SCAN+rVV10": 124.6, "r²SCAN": 124.5, "PBEsol": 123.8, "LDA": 125.4}, "steepest_slope_as_a_field_there_and_back_MV_per_cm": {"r²SCAN+rVV10": [31.8, 31.8], "r²SCAN": [31.9, 32.0], "PBEsol": [28.8, 28.8], "LDA": [29.9, 29.9]}, "reversed_state's_energy_meV_per_formula_unit": {"r²SCAN+rVV10": -8.1, "r²SCAN": -7.9, "PBEsol": -7.9, "LDA": -8.4}, "r²SCAN+rVV10": {"anions'_mean_travel_against_the_cations_A": 1.191, "effective_charge_of_an_anion_over_that_travel_e": -2.94, "images": {"charge_switched_uC_per_cm2": [0.0, 6.6, 19.7, 40.9, 66.7, 94.4, 123.3, 152.8, 181.4, 208.2, 229.6, 242.4, 249.3], "energy_meV_per_formula_unit": [0.0, 14.1, 63.7, 154.4, 262.4, 345.9, 377.0, 344.8, 257.4, 144.6, 53.8, 5.8, -8.1], "largest_force_left_eV_per_A": 0.07}}, "top": {"r²SCAN+rVV10": {"a_A": 3.188, "c_A": 4.713, "c_over_a": 1.478, "mean_u": 0.4992, "least_and_most_buckling_of_a_column_A": [-0.02, 0.02], "volume_per_cation_site_A3": 20.75, "by_element": {"Al": {"coordination": 3.3, "bond_A": 1.819, "bader_charge_e": 2.51}, "Zn": {"coordination": 3.2, "bond_A": 1.914, "bader_charge_e": 1.1}, "Zr": {"coordination": 4.0, "bond_A": 2.028, "bader_charge_e": 2.29}, "N": {"coordination": 3.3, "bond_A": 1.857, "bader_charge_e": -2.24}}, "mean_stress_in_the_plane_GPa": -29.3}, "gap_eV": {"r²SCAN+rVV10": 1.22, "HSE06": 2.02}}}}, "lowest_free_path_found": {"search": "PET-MAD relaxed 10 paths, towards 1 reversed state. The one that was kept, by its r²SCAN+rVV10 top, began as the route by the layered hexagonal structure, taken by single columns. It has 18 high summits in PET-MAD, of which r²SCAN+rVV10 refined 1.", "barrier_meV_per_formula_unit": {"r²SCAN+rVV10": 75.6, "r²SCAN": 71.7, "PBEsol": 74.0, "LDA": 76.2, "HSE06": 70.8}, "r²SCAN+rVV10": {"barrier_eV_per_cell": 3.63, "barrier_over_the_lowest_uniform_one": 0.2, "columns_at_the_top": {"under a fifth of the way": 13, "on their way": 1, "over four fifths of the way": 10}}, "top": {"r²SCAN+rVV10": {"a_A": 3.188, "c_A": 5.2, "c_over_a": 1.631, "mean_u": 0.4782, "least_and_most_buckling_of_a_column_A": [-0.75, 0.72], "volume_per_cation_site_A3": 22.89, "by_element": {"Al": {"coordination": 3.9, "bond_A": 1.882, "bader_charge_e": 2.5}, "Zn": {"coordination": 3.8, "bond_A": 2.021, "bader_charge_e": 1.08}, "Zr": {"coordination": 4.1, "bond_A": 2.077, "bader_charge_e": 2.32}, "N": {"coordination": 3.7, "bond_A": 1.923, "bader_charge_e": -2.23}}, "mean_stress_in_the_plane_GPa": -3.3}, "gap_eV": {"r²SCAN+rVV10": 2.18, "HSE06": 2.95}}}, "changes": {"from": "AlN with Zn on 16.7% of the cation sites and Zr on 16.7% of the cation sites, as a (0001) film at 0% biaxial strain", "the barrier to uniform reversal by the layered hexagonal structure, in meV per formula unit": {"r²SCAN+rVV10": 63.8, "r²SCAN": 61.9, "PBEsol": 62.9, "LDA": 65.7, "HSE06": 62.9, "methods_agree_on_the_sign": "yes"}, "the barrier on the lowest free path found, in meV per formula unit": {"r²SCAN+rVV10": 2.3, "r²SCAN": 0.6, "PBEsol": 5.1, "LDA": 5.7, "HSE06": -0.3, "methods_agree_on_the_sign": "too close to tell"}, "the polarisation that reverses by the layered hexagonal structure, in μC/cm²": {"r²SCAN+rVV10": 5.6, "r²SCAN": 5.5, "PBEsol": 6.0, "LDA": 6.2, "methods_agree_on_the_sign": "yes"}}, "r²SCAN+rVV10_structure_at_the_top_by_the_layered_hexagonal_structure": {"cell_A": [[9.565, 0.0, 0.0], [0.0, 11.045, 0.0], [0.0, 0.0, 9.426]], "fractional_positions": {"Al": "0.9915 0.0156 0.9755; 0.1630 0.2455 0.9665; 0.9966 0.1646 0.2298; 0.9856 0.0053 0.4676; 0.1592 0.2454 0.4768; 0.9973 0.1661 0.7129; 0.1630 0.4113 0.7160; 0.0033 0.6799 0.2235; 0.1663 0.9342 0.2223; 0.9957 0.5011 0.4738; 0.9957 0.6692 0.7177; 0.1609 0.9339 0.7195; 0.3291 0.1690 0.2326; 0.5015 0.4008 0.2215; 0.5046 0.2429 0.4835; 0.3408 0.4942 0.9604; 0.5051 0.7448 0.9350; 0.4957 0.9267 0.2340; 0.5127 0.7506 0.5012; 0.5000 0.9184 0.7109; 0.8295 0.2447 0.9479; 0.6621 0.1554 0.2324; 0.6698 0.9929 0.4755; 0.8275 0.2460 0.4933; 0.6677 0.1558 0.7112; 0.8379 0.4143 0.7141; 0.6646 0.4980 0.9404; 0.8317 0.9250 0.1989; 0.6713 0.5012 0.4999; 0.8314 0.7568 0.4825; 0.6775 0.6690 0.7252; 0.8314 0.9200 0.7463", "Zn": "0.1622 0.4096 0.2251; 0.3390 0.0023 0.9683; 0.3398 0.0125 0.4775; 0.3263 0.1610 0.7162; 0.5039 0.4118 0.7222; 0.3329 0.6658 0.7170; 0.6528 0.9905 0.9722; 0.8290 0.7569 0.9614", "Zr": "0.0045 0.4968 0.9719; 0.1767 0.7671 0.9557; 0.1698 0.7636 0.4814; 0.4976 0.2426 0.9536; 0.3403 0.6629 0.2152; 0.3393 0.4852 0.4817; 0.8307 0.4069 0.2324; 0.6756 0.6717 0.2098", "N": "0.9964 0.0046 0.2161; 0.1558 0.2429 0.2287; 0.9911 0.1677 0.4786; 0.1465 0.4109 0.4918; 0.9927 0.0043 0.7259; 0.1562 0.2495 0.7138; 0.9951 0.1776 0.9636; 0.1834 0.4086 0.9478; 0.0024 0.5173 0.2154; 0.1626 0.7658 0.2192; 0.9923 0.6630 0.4778; 0.1543 0.9370 0.4671; 0.9977 0.5028 0.7297; 0.1584 0.7616 0.7172; 0.0015 0.6743 0.9633; 0.1533 0.9383 0.9734; 0.3332 0.0035 0.2299; 0.5046 0.2401 0.2168; 0.3329 0.1888 0.4488; 0.5256 0.4051 0.4580; 0.3323 0.9904 0.7148; 0.5061 0.2406 0.7207; 0.3182 0.1682 0.9996; 0.5051 0.4245 0.9829; 0.3397 0.4828 0.2281; 0.5059 0.7658 0.2199; 0.3518 0.6686 0.4540; 0.5056 0.9101 0.4818; 0.3285 0.4945 0.7095; 0.5113 0.7471 0.7159; 0.3492 0.6560 0.9823; 0.4917 0.8996 0.9618; 0.6656 0.9949 0.2426; 0.8270 0.2310 0.2254; 0.6676 0.1609 0.4789; 0.8343 0.4146 0.4735; 0.6689 0.9942 0.7043; 0.8296 0.2507 0.7143; 0.6786 0.1580 0.9633; 0.8197 0.4076 0.9708; 0.6548 0.4928 0.2207; 0.8493 0.7646 0.2381; 0.6720 0.6632 0.4695; 0.8350 0.9163 0.4706; 0.6792 0.5038 0.7184; 0.8358 0.7549 0.7068; 0.6652 0.6595 0.9654; 0.8373 0.9245 0.9733"}}, "run_times": ["one route's r²SCAN+rVV10 relaxations and elastic bands in our DFT code, with starts and steps from PET-MAD (96 atoms): 937 s on 8 vCPUs (Intel Xeon 6975P-C).", "a search for paths with PET-MAD, and its r²SCAN+rVV10 saddles in our DFT code, 2 runs (96 atoms): 2,274 to 7,937 s each on 16 vCPUs (AMD EPYC 9755, Intel Xeon 6975P-C).", "r²SCAN+rVV10 single points in our DFT code, with a search for lower electronic states and Bader charges (96 atoms): 471 s on 8 vCPUs (AMD EPYC 9755).", "the phases, bands and saddle relaxed again in r²SCAN, in our DFT code, with steps from PET-MAD (96 atoms): 515 s on 8 vCPUs (AMD EPYC 9755).", "r²SCAN single points in our DFT code, with a search for lower electronic states (96 atoms): 198 s on 8 vCPUs (AMD EPYC 9755).", "the phases, bands and saddle relaxed again in PBEsol, in our DFT code, with steps from PET-MAD (96 atoms): 471 s on 8 vCPUs (AMD EPYC 9755).", "PBEsol single points in our DFT code, with a search for lower electronic states (96 atoms): 69 s on 8 vCPUs (AMD EPYC 9755).", "the phases, bands and saddle relaxed again in LDA, in our DFT code, with steps from PET-MAD (96 atoms): 564 s on 8 vCPUs (AMD EPYC 9755).", "LDA single points in our DFT code, with a search for lower electronic states (96 atoms): 51 s on 8 vCPUs (AMD EPYC 9755).", "HSE06 single points in our DFT code, with a search for lower electronic states (96 atoms): 56 s on one H100.", "r²SCAN+rVV10 single points in our DFT code, with a search for lower electronic states and Berry phases (96 atoms): 512 s on 8 vCPUs (AMD EPYC 9755).", "r²SCAN single points in our DFT code, with a search for lower electronic states and Berry phases (96 atoms): 443 s on 8 vCPUs (AMD EPYC 9755).", "PBEsol single points in our DFT code, with a search for lower electronic states and Berry phases (96 atoms): 107 s on 8 vCPUs (AMD EPYC 9755).", "LDA single points in our DFT code, with a search for lower electronic states and Berry phases (96 atoms): 103 s on 8 vCPUs (AMD EPYC 9755)."]}